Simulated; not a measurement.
{"formula": "Sr2ZnO2BrCl", "space_group": "I4mm", "property": "refractive index and optical absorption", "method": {"name": "r²SCAN by independent particles, moved to HSE06's gap, without excitons, local fields, phonons or spin–orbit coupling", "program": "dft", "known_error": "In our tests on 54 crystals with direct gaps over 1.2 eV, it missed the refractive index measured below the gap by 3% on average, while Abbe numbers were about a quarter too high, and absorption near the edge was often only half the measured."}, "notes": ["The onsets share the error of HSE06's gap. In our tests on 31 oxides and halides of Zn, Cd, Ga, In, Ge, Sn or Sb, HSE06's gap was nearly always narrower than the measured one, by 0.55 eV on average.", "Coordinates of k are in the reciprocal axes of the conventional cell.", "The remaining notes are on the crystal's structure and ground state.", "The gap of an oxide of Zn, Cd, In or tetravalent Sn in r²SCAN is often half the real one."], "structure": {"cell": {"a": 4.072, "c": 16.176}, "sites": [["Sr", "2a", 0, 0, 0], ["Sr", "2a", 0, 0, 0.2016], ["Zn", "2a", 0, 0, 0.6013], ["O", "4b", 0, 0.5, 0.0989], ["Br", "2a", 0, 0, 0.4136], ["Cl", "2a", 0, 0, 0.7686]], "relaxed_in": "r²SCAN", "starting_structure": "a calculated one from the Open Quantum Materials Database"}, "values": {"refractive_index_at_long_wavelengths": 1.87, "electronic_permittivity": 3.5, "refractive_index_at_589_nm": 1.9, "refractive_index_at_589_nm_by_polarisation": {"across c": 1.9, "along c": 1.91}, "birefringence_at_long_wavelengths": 0.017, "birefringence_at_589_nm": 0.018, "abbe_number": 39, "onset_of_direct_absorption_at_1_per_μm_eV": 5.16, "onset_above_band_gap_eV": 1.91, "onset_of_direct_absorption_at_10_per_μm_eV": 5.83, "direct_absorption_at_589_nm_per_μm": 0, "efficiency_of_an_ideal_solar_cell_0.5_μm_thick_by_direct_absorption_percent": 0.0}, "ground_state": {"method": "r²SCAN", "program": "dft", "energy_above_hull_meV_per_atom": 15, "magnetic_order": "none"}, "notes_on_the_results": {"notes": ["Every transition is moved up by 0.95 eV, which makes the least direct gap 4.91 eV, as in HSE06. The band gap in HSE06 is 3.25 eV, and without phonons nothing is absorbed between the two.", "The transition across r²SCAN's least direct gap, at the zone-boundary point k = (0.5, 0.5, 0.5), is forbidden or nearly so: its Kane energy 2|p|²/m is under 0.01 eV. The first transition at that point whose mean Kane energy is 1 eV or more lies 1.96 eV higher.", "Some polarisation reaches 1 per μm at 5.15 eV, and at 5.49 eV all of them do, a spread of 0.34 eV. By axis, it is first reached at 5.15 eV across c and 5.49 eV along c.", "Up to 12 eV, the mean ε₂, smoothed by 0.1 eV, has a peak of 6.1 at 8.9 eV."]}, "run_times": {"this_property": ["HSE06 single point with band energies (7 atoms, 64 k-points, bands at 1 k-point): 6 s on 16 vCPUs (AMD EPYC).", "r²SCAN single point with independent-particle optics (7 atoms, 147 k-points, 66 bands, k·p interpolation between the k-points): 52 s on 4 vCPUs (Intel Xeon).", "r²SCAN single point with independent-particle optics (7 atoms, 147 k-points, 1 k-point for the optics, 25 empty bands): 18 s on 4 vCPUs (Intel Xeon).", "Together these used 6.3 vCPU-minutes."]}}